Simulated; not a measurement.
{"formula": "HoBi2O4Cl", "space_group": "P4/mmm", "property": "Seebeck coefficient against doping and temperature", "of": {"carriers": "electrons"}, "method": {"name": "Boltzmann equation at a constant relaxation time, on HSE06's bands without spin–orbit coupling, as our own script fitted them to its levels and r²SCAN's", "program": "Our DFT code and BoltzTraP2 26.3.1", "known_error": "In our only tests with gaps over 1 eV in r²SCAN, on three oxides and TiCoSb, whose gaps reach 2.2 eV, it fell short of all 14 measured coefficients, typically by a third. Those tests were with spin–orbit coupling."}, "notes": ["BoltzTraP2 interpolated the bands from 192 k-points that symmetry leaves distinct, and misses further points near the edges by about 1 meV.", "Each mass is that of one parabolic band with as many electrons and the same conductivity or Seebeck coefficient.", "The values without an axis are for grains of all orientations side by side.", "While one sign of carrier conducts, the coefficient depends on how the relaxation time changes with energy, and not on its length. The second set of values has scattering in proportion to the density of states, which in doped crystals missed measurements by more, nearly always falling short, and sometimes had the wrong sign.", "The highest power factor is sought among the dopings of 10¹⁷ to 10²¹ per cm³ that give the coefficient the carriers' own sign, and leave the Fermi level within 0.5 eV of the gap.", "Doping only moves the Fermi level in the static crystal's bands, which is crude at 10²¹ per cm³. Phonon drag and polarons are left out, and whether the crystal can be so doped or so heated isn't calculated.", "The remaining notes are on the crystal's structure and ground state.", "Ho is calculated as trivalent, with its 4f electrons held in the core, so their moment and levels are left out. Its PAW file is pslibrary's, regenerated with an added f projector that was set by agreement with VASP.", "The gap in r²SCAN is typically 20 to 30% too narrow, by our tests.", "With spin–orbit coupling a gap in r²SCAN is usually too narrow, so it needn't be nearer the real one than the gap without.", "The ground state's values with spin–orbit coupling are our DFT code's without it, plus the changes that VASP finds in r²SCAN, since our DFT code can't add it with our PAW files that hold 4f electrons in the core."], "caution": "Some of these results are doubtful; see the notes after them.", "values": {"net_doping_per_cm3": [1e+18, 1e+19, 1e+20, 1e+21], "seebeck_coefficient_microvolt_per_K": {"300 K": [-335, -153, -42, null], "600 K": [-425, -233, -82, null], "900 K": [-480, -285, -116, null]}, "seebeck_coefficient_with_scattering_by_density_of_states_microvolt_per_K": {"300 K": [-287, -115, -23, null], "600 K": [-375, -187, -48, null], "900 K": [-427, -233, -73, null]}, "seebeck_coefficient_by_axis_microvolt_per_K": {"a": {"300 K": [-336, -154, -43, null], "600 K": [-426, -234, -84, null], "900 K": [-482, -287, -120, null]}, "c": {"300 K": [-334, -152, -39, null], "600 K": [-421, -229, -74, null], "900 K": [-471, -276, -102, null]}}, "conductivity_over_relaxation_time_1e18_per_ohm_m_s": {"300 K": [0.098, 0.97, 8.9, null], "600 K": [0.095, 0.95, 8.8, null], "900 K": [0.092, 0.92, 8.6, null]}, "conductivity_over_relaxation_time_by_axis_1e18_per_ohm_m_s": {"a": {"300 K": [0.12, 1.1, 11, null], "600 K": [0.11, 1.1, 11, null], "900 K": [0.11, 1.1, 10, null]}, "c": {"300 K": [0.063, 0.62, 5.4, null], "600 K": [0.06, 0.59, 5.2, null], "900 K": [0.057, 0.56, 4.9, null]}}, "fermi_level_above_the_conduction_band_bottom_eV": {"300 K": [-0.03, 0.05, 0.25, null], "600 K": [-0.12, 0.01, 0.24, null], "900 K": [-0.24, -0.05, 0.23, null]}, "conductivity_mass_in_electron_masses": {"300 K": [0.29, 0.29, 0.32, null], "600 K": [0.3, 0.3, 0.32, null], "900 K": [0.31, 0.31, 0.33, null]}, "seebeck_mass_in_electron_masses": {"300 K": [0.29, 0.29, 0.3, null], "600 K": [0.29, 0.3, 0.31, null], "900 K": [0.3, 0.3, 0.31, null]}, "highest_power_factor_over_relaxation_time_1e10_W_per_m_K2_s": {"300 K": 2.3, "600 K": 6.4, "900 K": 12}, "doping_at_that_power_factor_per_cm3": {"300 K": 1e+19, "600 K": 4e+19, "900 K": 8e+19}, "seebeck_coefficient_at_that_power_factor_microvolt_per_K": {"300 K": -130, "600 K": -135, "900 K": -133}, "gap_of_these_bands_eV": 2.43}, "structure": {"cell": {"a": 3.848, "c": 8.965}, "sites": [["Ho", "1a", 0, 0, 0], ["Bi", "2h", 0.5, 0.5, 0.2766], ["O", "4i", 0, 0.5, 0.1523], ["Cl", "1b", 0, 0, 0.5]], "relaxed_in": "r²SCAN", "starting_structure": "a measured one from the Crystallography Open Database"}, "ground_state": {"method": "r²SCAN", "program": "our DFT code", "energy_above_hull_meV_per_atom": 0, "magnetic_order_without_4f_moments": "none"}, "notes_on_the_results": {"notes": ["The bands are r²SCAN's, corrected by a fit to HSE06's own levels at 60 k-points. Near the edges the fit misses a point that is left out of it by about 3 meV, on average.", "The bands have a gap of 2.43 eV, against a gap of 1.90 eV in r²SCAN. The 4f electrons of Ho are held in the core. That leaves out their moments, which would scatter the carriers, and their levels, which may lie in the gap and trap them.", "Within 0.3 eV of their bottom, the conduction bands have minima at Γ (one valley).", "These bands leave out spin–orbit coupling, which our DFT code can't give with the PAW files that we made to hold 4f in the core. It would change the coefficient wherever it splits or moves a band's edge. In VASP's r²SCAN, the bands have a gap of 1.73 eV with it, and a gap of 1.88 eV without.", "A null Seebeck coefficient at one doping is where the Fermi level would lie over 0.5 eV beyond the gap, which wasn't calculated.", "The remaining notes are on the crystal's structure and ground state.", "The ground state's band edges weren't searched for again with spin–orbit coupling, so its gap with that may be too wide."]}, "run_times": {"this_property": ["Our DFT code, r²SCAN single point with band energies, 4 runs (8 atoms, 72 k-points): from 7 s (bands at 12 k-points) to 16 s (bands at 156 k-points) on 4 vCPUs (AMD EPYC), summing to 45 s.", "Gaussian-process model of a hybrid's correction to the bands, 3 runs: 1 to 2 s each on 4 vCPUs (AMD EPYC), summing to 5 s.", "Our DFT code, HSE06 single point with band energies, 2 runs (8 atoms, 75 k-points, light settings): 2.2 min (bands at 20 k-points) and 3.1 min (bands at 28 k-points) on 16 vCPUs (AMD EPYC).", "BoltzTraP2, band interpolation and Boltzmann transport (8 atoms, 5 bands, 192 irreducible k-points): 5 s on 4 vCPUs (AMD EPYC).", "BoltzTraP2, band interpolation and search for valleys (8 atoms, 5 bands, 192 irreducible k-points): 3 s on 4 vCPUs (AMD EPYC).", "Together these used 90 vCPU-minutes."]}}